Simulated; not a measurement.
{"step": "Ru(CH3)Cp(CO)2* + H* → RuCp(CO)2* + CH4*", "abbreviations": {"Cp": "cyclopentadienyl, C5H5"}, "face": "Ru(0001)", "about": "Part of a network of reactions for the thermal atomic layer deposition of Ru on itself. The slab was cut from the crystal at rev-vdW-DF2's lattice (a = 2.711, c = 4.276 Å), and is 6.4 Å thick, with its lowest 50% of atoms held. In rev-vdW-DF2's tests of this slab with Cl, CO and an adatom, a finer k-mesh than the energies' moved an energy of adsorption by up to 0.01 eV (0.5%), a wider cell (where the site was the same) by 0.01 eV (0.6%), and more held layers by 0.07 eV (3.3%), where the percentages are of those energies' mean size.", "method": "Plane-wave PAW DFT in our DFT code. rev-vdW-DF2 made the structures and vibrations, from starts that learned potentials proposed, and r²SCAN+rVV10, optB88-vdW and RPBE are single points on those structures. optB88-vdW is close kin to rev-vdW-DF2, so their agreement shows little, and RPBE has no dispersion, so it binds large fragments too weakly. A star marks what is adsorbed. Each fragment is alone in its cell on a clean face, where a film that grows is crowded and rough. Energies are electronic, with no zero-point energy unless they say so. The slab is Ru100, with its lowest 50 atoms held, in a cell of 1.59 nm² by 25 Å, with a dipole correction. Its k-mesh is 2×2 shifted for structures and 3×3 shifted for energies, which are extrapolated from a Gaussian smearing of 0.2 eV. Each energy had a search for lower electronic states. rev-vdW-DF2's also tested for a magnet, and the other methods have spin only where it found one. Wavenumbers are with the slab held still, so by the reduced mass the stretch of a bond to one of its atoms is too low, by up to about half where that atom is much the lighter. Reactants and products are each at their lowest found, and apart, from runs that aren't among those timed here. For a metal complex that any cycle doses, a whole silane, H2, O2, O3 and N2O, that is only among the forms in which it lands from the gas. Atoms count as bonded within 1.22 times the sum of their covalent radii plus 0.1 Å, and hollows of different stacking aren't told apart.", "search": "The learned potential PET-MAD began 18 scans and 40 guesses with the bonds half made, and refined the lowest, which it also tried at 24 other places. Another learned potential climbed from 32 copies of the lowest tops. DFT tried 3 of the lowest paths, and a lower one may exist. Moves between sites and conformers are taken to be faster than the step. One calculator jumped between all these structures, which is the likely cause of any warning on its trajectory's energy.", "known_errors": ["Against 15 barriers of small molecules on Ru, Rh, Ir and NiAl, derived from measurements (three are those of functionals that match molecular beams, one of them RPBE), the mean absolute error was 0.41 eV (46% of the mean size) in rev-vdW-DF2, 0.50 (55%) in r²SCAN+rVV10, 0.35 (39%) in optB88-vdW and 0.16 (18%) in RPBE. On average rev-vdW-DF2 put the 7 from the gas 0.56 eV (77%) too low, the 5 splittings on the surface 0.29 eV (31%) too low and the 3 recombinations 0.28 eV (22%) too high. In rev-vdW-DF2, 29 differences between them of over 0.2 eV (0.87 on average) were 58% off, and 86% had the right sign. So rev-vdW-DF2 missed our pass mark (0.2 eV and 25%, with differences under 50% off and 85% right in sign). RPBE met it. Trends between faces are barely tested. No measured case had a halogen, a precursor or a large ligand, or was on Mo or a silicide.", "In all 26 whole reactions that were checked against tabulated enthalpies (of metal halides, carbonyls and RuO₄), all four methods put the way from the gaseous precursor to the film too far uphill, by a mean 1.6 to 1.9 eV a molecule (47% to 57% of the mean size). Their spread doesn't show this error, and how it's shared among the steps is unknown.", "A random 162 steps were searched again on PET-MAD alone, about three times as hard and from another seed. In rev-vdW-DF2 its top was over 0.1 eV lower (about 14% of a typical barrier) in 24, and that much higher in 11. Only 10 of the lower ones were converged saddles that lead to the products, and those were at most 0.5 eV lower.", "As a test of the program alone, VASP made r²SCAN+rVV10 single points on the same structures for 1099 steps of smaller fragments without spin. Its barriers differed from our DFT code's by a mean 0.004 eV (0.6% of their mean size), and by at most 0.03."], "outcome": "On the lowest proposed path DFT couldn't converge this step's saddle, so the barrier is only an estimate, which may be too high or too low. The top is no stationary point: DFT relaxed it with its reacting coordinates held where PET-MAD's path was highest, and with springs on any other bond within the adsorbate that was about to part. ", "reaction_energy_eV": {"rev-vdW-DF2": -0.73, "r²SCAN+rVV10": -0.69, "optB88-vdW": -0.8, "RPBE": -1.29, "range": "0.60 eV, 68% of their mean size (0.11 eV without RPBE)", "signs": "agree"}, "in_rev-vdW-DF2": {"apart": {"Ru(CH3)Cp(CO)2*": "Ru to 3 Ru; C to 3 Ru (×2); O to 1 Ru (×2)", "H*": "H to 3 Ru", "RuCp(CO)2*": "Ru to 3 Ru; C to 3 Ru (×2); O to 1 Ru (×2)", "CH4*": "no bond to the slab"}, "at_the_top": {"bonds_to_the_slab_Å": {"Ru1–Ru(s)": [2.76, 2.97, 3.1], "C16–Ru(s)": [1.94], "O17–Ru(s)": [2.38], "C18–Ru(s)": [2.07, 2.08, 2.18], "O19–Ru(s)": [2.18], "H20–Ru(s)": [1.93]}, "own_bonds_Å": {"Ru1–C2": 2.27, "Ru1–C6": 2.24, "Ru1–C8": 2.32, "C6–C8": 1.43, "Ru1–C10": 2.36, "C8–C10": 1.43, "Ru1–C12": 2.27, "C10–C12": 1.41, "Ru1–C14": 2.2, "C6–C14": 1.43, "C12–C14": 1.44, "Ru1–C16": 2.05, "C16–O17": 1.22, "Ru1–C18": 2.25, "C18–O19": 1.27, "Ru1–H20": 1.77}, "bader_charge_e": -0.71, "bader_charges_e": {"Ru1": 0.68, "C2": -0.17, "C6": -0.09, "C8": -0.1, "C10": -0.06, "C12": -0.08, "C14": -0.1, "C16": 0.58, "O17": -1.11, "C18": 0.31, "O19": -1.05}, "work_function_eV": {"clean": 5.29, "with_it": 4.35}, "d_band_centre_of_the_bonded_atoms_when_clean_eV": -1.46, "largest_move_of_a_slab_atom_Å": 0.15, "wavenumbers_cm-1": "630i 38 43 63 72 115 118 134 150 164 179 242 253 279 299 316 326 344 350 377 401 425 462 558 562 573 587 796 812 814 830 836 886 902 905 911 985 1003 1043 1051 1108 1182 1247 1321 1340 1343 1366 1401 1407 1421 1456 1536 2922 3015 3067 3106 3134 3142 3152 3162", "structure_Å": "Ru1 0.00 0.00 2.56; C2 -0.98 -1.90 3.30; H3 -1.41 -1.48 4.21; H4 -1.81 -2.37 2.74; H5 -0.23 -2.67 3.53; C6 -0.16 1.95 3.65; H7 -0.85 2.72 3.30; C8 1.22 1.84 3.28; H9 1.77 2.52 2.64; C10 1.76 0.70 3.96; H11 2.78 0.33 3.85; C12 0.73 0.09 4.71; H13 0.83 -0.80 5.32; C14 -0.47 0.87 4.52; H15 -1.44 0.68 4.98; C16 -1.86 0.45 1.80; O17 -2.97 0.57 2.29; C18 1.74 -0.85 1.42; O19 2.64 -1.41 2.11; H20 -0.45 -1.58 1.90; Ru(s) 0.34 -1.69 0.14; Ru(s) -0.99 0.70 0.08; Ru(s) 1.73 0.75 0.11; Ru(s) -3.72 0.70 0.03; Ru(s) 3.16 -1.70 0.01"}}, "notes": ["Whatever has over nine atoms other than H is in a wider cell than the rest. Each energy is taken against its own cell's clean slab."], "run_times": ["a search for a fragment's poses with the learned potential PET-MAD (119 atoms): 1,992 s on 16 vCPUs (Intel Xeon).", "a search for a step's saddles with the learned potential PET-MAD (120 atoms): 2,756 s on 16 vCPUs (Intel Xeon).", "rev-vdW-DF2 search for a saddle and its ends in our DFT code, with the learned potential PET-MAD choosing the steps (120 atoms): 8,332 s on 16 vCPUs (AMD EPYC).", "rev-vdW-DF2 relaxation of a slab in our DFT code (100 atoms): 82 s on 16 vCPUs (AMD EPYC).", "rev-vdW-DF2 single point on a slab in our DFT code, with a search for lower electronic states, 3 runs (100 to 120 atoms): 47 to 1,119 s each on 16 vCPUs (AMD EPYC, Intel Xeon).", "r²SCAN+rVV10 single point on a slab in our DFT code, with a search for lower electronic states, 2 runs (100 to 120 atoms): 266 to 1,580 s each on 16 vCPUs (AMD EPYC, Intel Xeon).", "optB88-vdW single point on a slab in our DFT code, with a search for lower electronic states, 2 runs (100 to 120 atoms): 78 to 357 s each on 16 vCPUs (AMD EPYC, Intel Xeon).", "RPBE single point on a slab in our DFT code, with a search for lower electronic states, 2 runs (100 to 120 atoms): 54 to 462 s each on 16 vCPUs (AMD EPYC, Intel Xeon).", "searches for saddles and their ends with a learned potential, and not DFT (120 atoms): 26 s on one shared H100.", "rev-vdW-DF2 force constants of an adsorbate by finite differences in our DFT code, 4 runs (120 atoms): 924 to 3,515 s each on 16 vCPUs (AMD EPYC, Intel Xeon)."]}